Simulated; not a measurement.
{"formula": "V3SBr7", "space_group": "Cm", "property": "orbital make-up of the electronic states", "method": {"name": "r²SCAN+U+rVV10 (U = 1 eV on V), with Löwdin's projections of the states", "program": "our DFT code", "known_error": "In our tests on eleven compounds of Cr to Ni, VASP's U, which acts on other orbitals than our DFT code's, gave the d states 1 to 9 points more of the valence edge, in one made the lowest empty state another band's, and moved the d states' centre up by up to 0.4 eV and the anion's p down by up to 0.6 in the five where those were compared, while another choice of orbitals often changes a share by 10 to 60% of itself."}, "notes": ["Our DFT code projects the states on free atoms' orbitals, made orthogonal by Löwdin's method, and our own script averages over energy, so counts and shares are approximate.", "A shell's centre is the mean energy of the middle 80% of its filled states, over all its element's atoms, and its marks are the means around their 10% and 90% points. Its count includes its share of the bonds, so a formally empty shell has one too.", "Energies are from the valence-band top, and states are counted down to −17 eV. A shell may have gaps between its marks, so its centre is a mean and needn't be a level. Weight in a distant band can pull a mark far out, and the centre too.", "The U lowers the filled states of the shell that it acts on and raises the empty ones, so these figures depend on its size.", "The shares of the highest filled and the lowest empty state are means over any states that are degenerate with them. Those within 0.3 eV can differ, since a flatter band nearby can outweigh that state.", "The rest of the states lies in shells that aren't named, such as most elements' outer s, or in no orbital, as between the atoms. Most metals' empty p shells aren't projected on, so their neighbours' counts and shares take in part of that weight.", "These states are calculated without spin–orbit coupling, which would split Br 4p.", "The remaining notes are on the crystal's structure and ground state.", "In our tests on five chlorides and bromides, the gap in r²SCAN with a U was up to 1.5 eV too narrow.", "r²SCAN+U+rVV10 can choose the wrong magnetic order, or give one to a crystal that really has none.", "With a U, an order of the d orbitals can distort a crystal far more than it really does."], "caution": "The crystal's structure or ground state is in some doubt; see the notes after the results.", "values": {"filled_shells": {"V 3d": {"electrons_per_atom": 3.5, "centre_eV": -1.88, "lower_mark_eV": -4.4, "upper_mark_eV": -0.3}, "S 3p": {"electrons_per_atom": 4.6, "centre_eV": -2.31, "lower_mark_eV": -4.1, "upper_mark_eV": -0.8}, "Br 4p": {"electrons_per_atom": 5.4, "centre_eV": -2.58, "lower_mark_eV": -4.2, "upper_mark_eV": -0.9}}, "shares_within_0.3_eV_of_the_valence_band_top_percent": {"V 3d": 50, "Br 4p": 41, "S 3p": 8, "the rest": 1}, "shares_within_0.3_eV_of_the_conduction_band_bottom_percent": {"V 3d": 85, "Br 4p": 10, "S 3p": 3, "the rest": 1}, "shares_of_the_highest_filled_state_percent": {"V 3d": 46, "Br 4p": 40, "S 3p": 12, "the rest": 1}, "shares_of_the_lowest_empty_state_percent": {"V 3d": 79, "Br 4p": 13, "S 3p": 5, "the rest": 3}, "other_spins_edge_below_the_valence_band_top_eV": 0.57, "other_spins_edge_above_the_conduction_band_bottom_eV": 1.07, "top_and_bottom_have_opposite_spins": false}, "structure": {"cell": {"a": 12.836, "b": 7.232, "c": 6.035, "beta": 90.45}, "sites": [["V", "2a", 0, 0, 0], ["V", "4b", 0.2437, 0.2354, 0.9947], ["S", "2a", 0.1618, 0, 0.7916], ["Br", "2a", 0.3262, 0, 0.2542], ["Br", "2a", 0.665, 0, 0.7679], ["Br", "2a", 0.8287, 0, 0.2455], ["Br", "4b", 0.0811, 0.2443, 0.2443], ["Br", "4b", 0.4122, 0.2524, 0.7685]], "relaxed_in": "r²SCAN+U+rVV10 (U = 1 eV on V)", "starting_structure": "a calculated one, made by putting other elements into a structure from the Materials Project or the Crystallography Open Database and relaxing it with the learned potential PET-OMat"}, "ground_state": {"method": "r²SCAN+U+rVV10", "program": "our DFT code", "energy_above_hull_meV_per_atom": 28, "magnetic_order": "ferromagnetic", "kind_of_order_is_decided_in_this_method": false}, "notes_on_the_results": {"notes": ["The remaining notes are on the crystal's structure and ground state.", "The crystal's relaxation began in space group P3m1 with 11 atoms in the primitive cell, and didn't keep that symmetry.", "The magnetic order is undecided, since an order that lay near or below parallel spins in rougher runs has no final run on this structure.", "The electrons with a U may settle in several states, and this is the lowest that a search found in this cell."]}, "run_times": {"this_property": ["Our DFT code, r²SCAN+U+rVV10 single point with density of states (22 atoms, 60 k-points, 360-point k-mesh for the density of states, spin-polarised): 4.5 min on 16 vCPUs (AMD EPYC)."]}}